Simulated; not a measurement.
{"formula": "ZnC2S2O6F6", "space_group": "R-3", "property": "infrared spectrum", "method": {"name": "r²SCAN+rVV10, from the harmonic vibrations at Γ and the Born charges, with the response to a field in r²SCAN", "program": "dft", "known_error": "In our tests of r²SCAN on 200 measured infrared and Raman lines of 41 crystals, half of the frequencies were within 1.6% and nine in ten within 7%, soft ones worst, but no intensity was compared with a measurement."}, "notes": ["By symmetry, the optical modes are 8Ag + 8Eg, seen in Raman spectra alone; and 8Au + 8Eu, seen in infrared spectra alone.", "Only a few kinds of bond are examined in naming a mode's motion, so it may also stretch others.", "The lines are at their harmonic, transverse frequencies. Stability away from Γ wasn't calculated. Intensities are areas, averaged over directions and for a mole of the formula as it's written. A relative one has the largest as 100, and is null where symmetry forbids the line. Brackets give the direction of the field that is absorbed. Only the main shares of the kinetic energy are given.", "The remaining notes are on the crystal's structure and ground state.", "The gap in r²SCAN+rVV10 is typically 20 to 30% too narrow, by our tests."], "structure": {"cell": {"a": 4.868, "c": 30.664}, "sites": [["Zn", "3a", 0, 0, 0], ["C", "6c", 0, 0, 0.2212], ["S", "6c", 0, 0, 0.2814], ["O", "18f", 0.0311, 0.39, 0.3738], ["F", "18f", 0.0212, 0.2675, 0.2068]], "relaxed_in": "r²SCAN+rVV10", "starting_structure": "a calculated one from the Materials Cloud three-dimensional crystals database, as copied in the data set Massive Atomic Diversity"}, "values": {"infrared_active_lines": 16, "strongest_line_cm-1": 1219, "its_intensity_km_per_mol": 3809, "total_intensity_km_per_mol": 6934, "highest_polar_longitudinal_frequency_cm-1": 1311, "lines": [{"frequency_cm-1": 55, "symmetry": "Eu (⊥ c)", "relative_intensity": 0, "raman_active": false, "kinetic_energy": "F 59%, O 24%", "motion": "turns CF₃SO₃ groups"}, {"frequency_cm-1": 58, "symmetry": "Eg", "relative_intensity": null, "raman_active": true, "kinetic_energy": "F 82%"}, {"frequency_cm-1": 66, "symmetry": "Au (∥ c)", "relative_intensity": 0, "raman_active": false, "kinetic_energy": "F 100%"}, {"frequency_cm-1": 75, "symmetry": "Ag", "relative_intensity": null, "raman_active": true, "kinetic_energy": "F 99%"}, {"frequency_cm-1": 112, "symmetry": "Eg", "relative_intensity": null, "raman_active": true, "kinetic_energy": "O 60%, S 26%"}, {"frequency_cm-1": 138, "symmetry": "Ag", "relative_intensity": null, "raman_active": true, "kinetic_energy": "F 48%, O 26%, S 16%", "motion": "shifts CF₃SO₃ groups"}, {"frequency_cm-1": 159, "symmetry": "Eu (⊥ c)", "relative_intensity": 7, "raman_active": false, "kinetic_energy": "Zn 57%, O 31%"}, {"frequency_cm-1": 169, "symmetry": "Au (∥ c)", "relative_intensity": 0, "raman_active": false, "kinetic_energy": "Zn 45%, O 44%"}, {"frequency_cm-1": 231, "symmetry": "Eg", "relative_intensity": null, "raman_active": true, "kinetic_energy": "F 48%, O 48%", "motion": "bends CF₃SO₃ groups"}, {"frequency_cm-1": 239, "symmetry": "Eu (⊥ c)", "relative_intensity": 0, "raman_active": false, "kinetic_energy": "F 48%, O 33%", "motion": "bends CF₃SO₃ groups"}, {"frequency_cm-1": 253, "symmetry": "Ag", "relative_intensity": null, "raman_active": true, "kinetic_energy": "O 84%"}, {"frequency_cm-1": 254, "symmetry": "Au (∥ c)", "relative_intensity": 0, "raman_active": false, "kinetic_energy": "O 49%, F 29%, Zn 19%"}, {"frequency_cm-1": 353, "symmetry": "Au (∥ c)", "relative_intensity": 2, "raman_active": false, "kinetic_energy": "O 53%, F 19%, Zn 18%", "motion": "bends CF₃SO₃ groups"}, {"frequency_cm-1": 356, "symmetry": "Eu (⊥ c)", "relative_intensity": 2, "raman_active": false, "kinetic_energy": "O 52%, F 38%", "motion": "bends CF₃SO₃ groups"}, {"frequency_cm-1": 357, "symmetry": "Ag", "relative_intensity": null, "raman_active": true, "kinetic_energy": "O 60%, F 25%", "motion": "bends CF₃SO₃ groups"}, {"frequency_cm-1": 360, "symmetry": "Eg", "relative_intensity": null, "raman_active": true, "kinetic_energy": "O 51%, F 42%", "motion": "bends CF₃SO₃ groups"}, {"frequency_cm-1": 519, "symmetry": "Eg", "relative_intensity": null, "raman_active": true, "kinetic_energy": "F 51%, O 39%", "motion": "bends CF₃SO₃ groups"}, {"frequency_cm-1": 521, "symmetry": "Eu (⊥ c)", "relative_intensity": 4, "raman_active": false, "kinetic_energy": "F 55%, O 34%", "motion": "bends CF₃SO₃ groups"}, {"frequency_cm-1": 581, "symmetry": "Eg", "relative_intensity": null, "raman_active": true, "kinetic_energy": "F 40%, O 40%", "motion": "bends CF₃SO₃ groups"}, {"frequency_cm-1": 585, "symmetry": "Eu (⊥ c)", "relative_intensity": 3, "raman_active": false, "kinetic_energy": "O 43%, F 36%, S 16%", "motion": "bends CF₃SO₃ groups"}, {"frequency_cm-1": 612, "symmetry": "Au (∥ c)", "relative_intensity": 13, "raman_active": false, "kinetic_energy": "S 47%, O 34%", "motion": "bends CF₃SO₃ groups"}, {"frequency_cm-1": 646, "symmetry": "Ag", "relative_intensity": null, "raman_active": true, "kinetic_energy": "S 43%, O 40%", "motion": "bends CF₃SO₃ groups"}, {"frequency_cm-1": 767, "symmetry": "Ag", "relative_intensity": null, "raman_active": true, "kinetic_energy": "F 74%", "motion": "stretches C–S"}, {"frequency_cm-1": 768, "symmetry": "Au (∥ c)", "relative_intensity": 0, "raman_active": false, "kinetic_energy": "F 75%", "motion": "stretches C–S"}, {"frequency_cm-1": 1017, "symmetry": "Au (∥ c)", "relative_intensity": 26, "raman_active": false, "kinetic_energy": "O 64%, C 20%", "motion": "stretches S–O symmetrically"}, {"frequency_cm-1": 1073, "symmetry": "Ag", "relative_intensity": null, "raman_active": true, "kinetic_energy": "O 68%", "motion": "stretches S–O symmetrically"}, {"frequency_cm-1": 1160, "symmetry": "Eu (⊥ c)", "relative_intensity": 22, "raman_active": false, "kinetic_energy": "C 73%, F 24%", "motion": "stretches C–F antisymmetrically"}, {"frequency_cm-1": 1164, "symmetry": "Eg", "relative_intensity": null, "raman_active": true, "kinetic_energy": "C 70%, F 23%", "motion": "stretches C–F antisymmetrically"}, {"frequency_cm-1": 1208, "symmetry": "Au (∥ c)", "relative_intensity": 3, "raman_active": false, "kinetic_energy": "C 52%, O 23%"}, {"frequency_cm-1": 1209, "symmetry": "Eg", "relative_intensity": null, "raman_active": true, "kinetic_energy": "O 53%, S 40%", "motion": "stretches S–O antisymmetrically"}, {"frequency_cm-1": 1213, "symmetry": "Ag", "relative_intensity": null, "raman_active": true, "kinetic_energy": "C 59%, F 17%, O 16%", "motion": "stretches C–F symmetrically"}, {"frequency_cm-1": 1219, "symmetry": "Eu (⊥ c)", "relative_intensity": 100, "raman_active": false, "kinetic_energy": "O 56%, S 41%", "motion": "stretches S–O antisymmetrically"}]}, "ground_state": {"method": "r²SCAN+rVV10", "program": "dft", "energy_above_hull_meV_per_atom": 127, "magnetic_order": "none"}, "notes_on_the_results": {"notes": ["The Born charges, as means over directions and each element's atoms, are 2.46 for Zn, 1.95 for C, 2.91 for S, −1.34 for O and −0.69 for F. A line's dipole needn't follow from the mean Born charges, since their principal values run from 2.00 to 3.36 for S, from −2.34 to −0.75 for O and from −1.31 to −0.30 for F."]}, "run_times": {"this_property": ["r²SCAN+rVV10 finite-difference Γ-point phonons with their ground state (17 atoms, 49 k-points): 52 s on 16 vCPUs (AMD EPYC).", "r²SCAN DFPT permittivity and Born charges with their ground state (17 atoms, 49 k-points, further k-points of its own for the field's response): 10 s on 16 vCPUs (AMD EPYC).", "Together these used 17 vCPU-minutes."]}}